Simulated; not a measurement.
{"material": "WTeSe on HfS₂", "family": "stacked monolayers of transition-metal dichalcogenides", "design": {"first": "HfS2", "second": "WTeSe"}, "what": "The band offsets of one monolayer on another. The barrier for an electron is the second sheet's conduction edge less the first's, and for a hole the first's valence edge less the second's. Where a sheet's two faces are of different elements, the one named last faces the other sheet. A polar sheet's free structure may be given either way up. No sheet's stability was tested. Structures are Cartesian, in Å.", "method": "Each free sheet is relaxed in r²SCAN+rVV10 within its structure type, after a rough relaxation in PBEsol. Its band edges against the vacuum are HSE06's, with r²SCAN's shift by spin–orbit coupling. A slightly strained common cell, relaxed in r²SCAN+rVV10, adds the dipole that joining makes. It stands for a twisted or incommensurate stack, on which the spacing and binding depend. The sheets' mixing of states and screening of each other are left out, as are excitons, and an alloy is one ordered cell. All is in VASP, without spin polarisation.", "check_against_measurements": {"summary": "Five measured barriers for electrons, all between dichalcogenides of Mo, W or Pt, were missed by 0.07 eV on average, and the difference between two that share a sheet by 0.13 eV, against 0.29 for predicting no change. Three are differences of excitons' energies that neglect their binding, so are probably too small (Baranowski 2017, Catanzaro 2023, Zhao 2024), one is converted from a valence offset (Li 2021, with Goryca 2019's gaps), and the only one from tunnelling spectra was missed by 0.26 eV (Zhang 2025). No polar sheet, no sheet of Zr, Hf or Pd, and no gap or binding energy was checked.", "properties": {"barrier for electrons": {"bar": "missed, with only five measured junctions and four independent changes, where it asks for six of each (their error in a change was 0.13 eV, against 0.29 for predicting none)", "least_change_taken_as_resolved": "0.3 eV"}}, "failed": {"barrier for holes": "an error in a change of 1.12 eV, against a bar of 0.35 and 1.07 for predicting no change, mostly through three doubtful measurements among nine"}}, "first": {"name": "HfS2", "formula": "HfS2", "structure_type": "octahedra, like CdI₂", "edges_against_the_facing_vacuum_eV": {"r2SCAN": {"valence": -6.692, "conduction": -5.065}, "HSE06": {"valence": -6.999, "conduction": -4.911}, "HSE06_with_spin_orbit_shift": {"valence": -6.925, "conduction": -4.918}}, "edges_in_this_cell's_zone": ["Γ", "M"], "gap_eV": 2.007, "least_direct_gap_eV": 2.883, "vacuum_rise_from_far_to_facing_side_eV": 0.0, "before_relaxing": {"symbols": ["S", "Hf", "S"], "cell": [[3.6465, 0.0, 0.0], [-1.82325, 3.157962, 0.0], [0.0, 0.0, 16.877623]], "positions": [[-0.0, 2.105308, 7.0], [0.0, 0.0, 8.438812], [1.82325, 1.052654, 9.877623]]}, "relaxed": {"symbols": ["S", "Hf", "S"], "cell": [[3.628752, 0.0, 0.0], [-1.814376, 3.142591, 0.0], [0.0, 0.0, 16.875097]], "positions": [[-0.0, 2.095061, 7.0], [-0.0, 0.0, 8.437548], [1.814376, 1.04753, 9.875097]]}}, "second": {"name": "WTeSe", "formula": "WTeSe", "structure_type": "trigonal prisms, like MoS₂", "edges_against_the_facing_vacuum_eV": {"r2SCAN": {"valence": -5.487, "conduction": -4.011}, "HSE06": {"valence": -5.675, "conduction": -3.876}, "HSE06_with_spin_orbit_shift": {"valence": -5.42, "conduction": -3.926}}, "edges_in_this_cell's_zone": ["K", "K"], "gap_eV": 1.493, "least_direct_gap_eV": 1.493, "vacuum_rise_from_far_to_facing_side_eV": 0.772, "before_relaxing": {"symbols": ["Se", "W", "Te"], "cell": [[3.3667, 0.0, 0.0], [-1.68335, 2.915648, 0.0], [0.0, 0.0, 17.626594]], "positions": [[-0.0, 1.943765, 7.0], [0.0, 0.0, 8.681272], [-0.0, 1.943765, 10.626594]]}, "relaxed": {"symbols": ["Se", "W", "Te"], "cell": [[3.420132, 0.0, 0.0], [-1.710066, 2.961921, 0.0], [0.0, 0.0, 17.471381]], "positions": [[-0.0, 1.974614, 7.0], [-0.0, 0.0, 8.614194], [-0.0, 1.974614, 10.471381]]}}, "alignment": "type II, with electrons in HfS₂ and holes in WTeSe, 0.59 eV apart", "barriers_from_first_into_second_eV": {"electron": 0.907, "hole": -1.42}, "stack": {"principal_strains": [[-0.0095, -0.0095], [0.0097, 0.0097]], "spacing_A": 3.396, "rigid_binding_meV_per_A2": 15.8, "rise_of_second_sheet_by_the_dipole_eV": -0.084, "before_relaxing": {"symbols": ["S", "Hf", "S", "S", "Hf", "S", "S", "Hf", "S", "S", "Hf", "S", "S", "Hf", "S", "S", "Hf", "S", "S", "Hf", "S", "S", "Hf", "S", "S", "Hf", "S", "S", "Hf", "S", "S", "Hf", "S", "S", "Hf", "S", "Se", "W", "Te", "Se", "W", "Te", "Se", "W", "Te", "Se", "W", "Te", "Se", "W", "Te", "Se", "W", "Te", "Se", "W", "Te", "Se", "W", "Te", "Se", "W", "Te", "Se", "W", "Te", "Se", "W", "Te", "Se", "W", "Te", "Se", "W", "Te"], "cell": [[12.451485, 0.0, 0.0], [-6.225743, 10.783303, 0.0], [0.0, 0.0, 23.685478]], "positions": [[-1.037624, 8.986086, 7.0], [-3.112872, 8.986086, 8.437548], [-2.075248, 7.188869, 9.875097], [-1.037624, 5.391652, 7.0], [-3.112872, 5.391652, 8.437548], [-2.075248, 3.594434, 9.875097], [2.075248, 7.188869, 7.0], [-0.0, 7.188869, 8.437548], [1.037623, 5.391652, 9.875097], [5.188119, 8.986086, 7.0], [3.112871, 8.986086, 8.437548], [4.150495, 7.188869, 9.875097], [2.075248, 3.594434, 7.0], [-0.0, 3.594434, 8.437548], [1.037623, 1.797217, 9.875097], [5.188119, 5.391652, 7.0], [3.112871, 5.391652, 8.437548], [4.150495, 3.594434, 9.875097], [-4.150495, 7.188869, 7.0], [6.225742, 7.188869, 8.437548], [7.263366, 5.391652, 9.875097], [2.075248, 0.0, 7.0], [0.0, 0.0, 8.437548], [-5.18812, 8.986086, 9.875097], [5.188119, 1.797217, 7.0], [3.112871, 1.797217, 8.437548], [4.150495, -0.0, 9.875097], [8.30099, 3.594434, 7.0], [6.225743, 3.594434, 8.437548], [7.263366, 1.797217, 9.875097], [8.300991, 0.0, 7.0], [6.225743, 0.0, 8.437548], [1.037623, 8.986086, 9.875097], [-1.037624, 1.797217, 7.0], [9.338614, 1.797217, 8.437548], [10.376238, -0.0, 9.875097], [8.930259, 1.27598, 13.214097], [10.366969, 2.658455, 14.828291], [8.930259, 1.27598, 16.685478], [6.535743, 3.764434, 13.214097], [7.972452, 5.146909, 14.828291], [6.535743, 3.764434, 16.685478], [5.577936, 0.446495, 13.214097], [7.014646, 1.82897, 14.828291], [5.577936, 0.446495, 16.685478], [4.141226, 6.252889, 13.214097], [5.577936, 7.635364, 14.828291], [4.141226, 6.252889, 16.685478], [3.18342, 2.93495, 13.214097], [4.620129, 4.317424, 14.828291], [3.18342, 2.93495, 16.685478], [-4.00013, 10.400314, 13.214097], [3.662323, 0.999485, 14.828291], [-4.00013, 10.400314, 16.685478], [1.74671, 8.741344, 13.214097], [3.183419, 10.123819, 14.828291], [1.74671, 8.741344, 16.685478], [0.788903, 5.423404, 13.214097], [2.225613, 6.805879, 14.828291], [0.788903, 5.423404, 16.685478], [-0.168903, 2.105465, 13.214097], [1.267806, 3.48794, 14.828291], [-0.168903, 2.105465, 16.685478], [5.099033, 9.570829, 13.214097], [0.31, 0.17, 14.828291], [5.099033, 9.570829, 16.685478], [-1.605613, 7.911859, 13.214097], [-0.168904, 9.294334, 14.828291], [-1.605613, 7.911859, 16.685478], [9.888066, 4.593919, 13.214097], [-1.12671, 5.976394, 14.828291], [9.888066, 4.593919, 16.685478], [7.493549, 7.082374, 13.214097], [-3.521227, 8.464849, 14.828291], [7.493549, 7.082374, 16.685478]]}, "relaxed": {"symbols": ["S", "Hf", "S", "S", "Hf", "S", "S", "Hf", "S", "S", "Hf", "S", "S", "Hf", "S", "S", "Hf", "S", "S", "Hf", "S", "S", "Hf", "S", "S", "Hf", "S", "S", "Hf", "S", "S", "Hf", "S", "S", "Hf", "S", "Se", "W", "Te", "Se", "W", "Te", "Se", "W", "Te", "Se", "W", "Te", "Se", "W", "Te", "Se", "W", "Te", "Se", "W", "Te", "Se", "W", "Te", "Se", "W", "Te", "Se", "W", "Te", "Se", "W", "Te", "Se", "W", "Te", "Se", "W", "Te"], "cell": [[12.451485, 0.0, 0.0], [-6.225743, 10.783303, 0.0], [0.0, 0.0, 23.746352]], "positions": [[-1.039154, 8.985239, 7.000229], [-3.112909, 8.986281, 8.454485], [-2.077044, 7.186176, 9.901589], [-1.037208, 5.391073, 7.000309], [9.338007, 5.392275, 8.453329], [10.37855, 3.590407, 9.90418], [2.074944, 7.190495, 7.000304], [0.000133, 7.189157, 8.453208], [1.038718, 5.391508, 9.895878], [5.188078, 8.986314, 7.0], [3.113471, 8.986127, 8.453788], [4.150875, 7.193419, 9.902192], [2.075494, 3.592787, 7.000263], [-0.000432, 3.594587, 8.453668], [1.040734, 1.796748, 9.905949], [5.18949, 5.392095, 7.000352], [3.112688, 5.391047, 8.452928], [4.152965, 3.596555, 9.904622], [-4.151897, 7.189849, 7.000167], [6.225481, 7.188899, 8.454501], [7.26361, 5.391796, 9.907797], [2.076213, -0.000446, 7.000016], [7.3e-05, 4e-05, 8.454338], [7.263122, 8.985709, 9.909213], [5.187628, 1.797901, 7.000468], [3.112685, 1.796614, 8.454196], [4.147763, -0.000564, 9.907435], [8.300276, 3.593416, 7.000544], [6.225501, 3.594188, 8.454182], [7.262529, 1.797674, 9.908425], [8.302094, 0.000657, 7.00042], [6.226288, 1.3e-05, 8.453514], [1.033944, 8.986511, 9.900149], [11.414019, 1.797403, 7.000137], [9.33882, 1.797617, 8.45424], [10.375271, 0.000624, 9.907557], [8.931192, 1.27718, 13.29654], [10.36666, 2.658256, 14.902104], [8.930503, 1.276394, 16.74555], [6.535166, 3.763199, 13.296306], [7.971202, 5.147385, 14.901882], [6.535941, 3.764507, 16.745644], [5.580949, 0.447454, 13.298028], [7.015907, 1.829376, 14.901814], [5.577893, 0.44623, 16.745427], [4.141214, 6.247947, 13.302731], [5.578114, 7.635073, 14.901445], [4.141083, 6.252727, 16.745728], [3.18149, 2.932666, 13.300627], [4.620903, 4.315396, 14.902593], [3.183564, 2.934722, 16.745588], [-4.000249, 10.401755, 13.296185], [3.662999, 0.998445, 14.901483], [-4.000217, 10.400235, 16.745112], [1.751311, 8.740042, 13.30511], [3.18472, 10.125115, 14.902069], [1.746783, 8.741289, 16.746287], [0.786613, 5.423884, 13.309371], [2.2263, 6.805253, 14.904185], [0.788787, 5.423601, 16.74621], [-0.173044, 2.105436, 13.299091], [1.266636, 3.486598, 14.902921], [-0.16863, 2.105177, 16.745638], [5.099264, 9.569015, 13.29669], [0.308681, 0.170114, 14.900551], [5.098685, 9.570909, 16.7454], [-1.60329, 7.915743, 13.303535], [-0.168121, 9.294162, 14.903125], [-1.605608, 7.911723, 16.746352], [-2.56599, 4.597266, 13.301291], [-1.127915, 5.978571, 14.903866], [-2.56334, 4.594061, 16.745664], [7.494119, 7.08275, 13.297048], [-3.520986, 8.465622, 14.901437], [7.493845, 7.082413, 16.745453]]}}, "run_times": ["r²SCAN+rVV10 relaxation of a free sheet in VASP, on 9×9 k-points, 2 runs (3 atoms): 265 to 325 s each on 16 vCPUs (Intel Xeon).", "r²SCAN and HSE06 bands of a free sheet in VASP, on 18×18 k-points, 2 runs (3 atoms): 206 to 241 s each on 16 vCPUs (Intel Xeon).", "r²SCAN bands of a free sheet with spin–orbit coupling in VASP, on 36×36 k-points, 2 runs (3 atoms): 333 to 525 s each on 16 vCPUs (AMD EPYC).", "r²SCAN+rVV10 search for the stack's spacing in VASP, on 2×2 k-points (75 atoms): 2,698 s on 60 vCPUs (AMD EPYC).", "r²SCAN+rVV10 relaxation of the stack in VASP, on 2×2 k-points (75 atoms): 2,110 s on 60 vCPUs (AMD EPYC).", "r²SCAN+rVV10 energy and dipole of the stack in VASP, on 2×2 k-points (75 atoms): 1,187 s on 60 vCPUs (AMD EPYC).", "r²SCAN+rVV10 energy and dipole of the stack's lower sheet in VASP, on 2×2 k-points (36 atoms): 534 s on 60 vCPUs (AMD EPYC).", "r²SCAN+rVV10 energy and dipole of the stack's upper sheet in VASP, on 2×2 k-points (39 atoms): 449 s on 60 vCPUs (AMD EPYC)."]}